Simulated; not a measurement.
{"formula": "Cr2TiO8", "space_group": "C2/c", "property": "large polarons", "method": {"name": "r²SCAN+rVV10, by Fröhlich's model and Feynman's solution of it, from the band masses, the Born charges and the vibrations at Γ, with the response to a field in r²SCAN", "program": "dft", "known_error": "In our tests on six simple semiconductors and halides, the electrons' coupling lay within 20% of the value that follows from measurements in five (listed by Devreese, arXiv:cond-mat/0004497) and was half of it in CuCl (whose measured phonon we took from memory), and holes, edges of d or f bands and compounds of Pb, Bi or Po weren't tested."}, "notes": ["Masses are in electron masses, at the polar phonons' energy from each band edge, and α is the Fröhlich coupling. The model leaves out short-range forces, which can trap a carrier whatever its α.", "Here k is in the reciprocal vectors of the cell that is given.", "The remaining notes are on the crystal's structure and ground state.", "In a chromate or an alkali metal's vanadate, the gap in r²SCAN+rVV10 can be too wide, as four were by 15 to 23% in our tests."], "caution": "Some of these results are doubtful; see the notes after them.", "structure": {"cell": {"a": 13.243, "b": 6.523, "c": 9.57, "beta": 133.04}, "sites": [["Cr", "8f", 0.0881, 0.2486, 0.0346], ["Ti", "4e", 0, 1.02, 0.25], ["O", "8f", 0.0647, 0.2306, 0.6801], ["O", "8f", 0.0809, 0.2025, 0.2037], ["O", "8f", 0.1614, 0.056, 1.0136], ["O", "8f", 0.1547, 0.4627, 0.067]], "relaxed_in": "r²SCAN+rVV10", "starting_structure": "a calculated one from the Alexandria database"}, "values": {"electron_frohlich_coupling": 5.4, "electron_polaron_binding_meV": 378, "electron_polaron_mass_m_e": null, "hole_frohlich_coupling": null, "hole_polaron_binding_meV": null, "hole_polaron_mass_m_e": null, "mean_longitudinal_polar_phonon_meV": 65}, "ground_state": {"method": "r²SCAN+rVV10", "program": "dft", "energy_above_hull_meV_per_atom": 92, "magnetic_order": "none"}, "notes_on_the_results": {"notes": ["ε∞ is 3.97 and ε₀ is 12.0, and 1/ε∞ − 1/ε₀, as a mean over directions, is 0.145. The longitudinal polar modes that screen most lie between 28 and 121 meV. One mean stands for them only roughly.", "Electrons, at a point near k = (1, 0.21, 0): the conductivity mass is 5.4, and α uses ⟨√m⟩² = 5.9. Summed over the polar modes, α is 5.40, and with a mean phonon of 65 meV the length √(ħ/2mω) is 3.2 Å. The polaron is bound by 378 meV, and its mass is 36. With the band's anisotropy, the coupling is taken to add to the polaron's mass as α = 5.97 would in a round band. By direction and band, the masses run from about 3.3 to 11 or more, so one mass stands for them only roughly. The polaron's mass counts as no value, since at so strong a coupling it rises steeply with any error in α, and the carrier may trap itself.", "Holes, at a point near k = (0.46, 0.42, −0.29): the conductivity mass is 4.6, and α uses ⟨√m⟩² = 13. Summed over the polar modes, α is 8.18, and with a mean phonon of 65 meV the length √(ħ/2mω) is 2.1 Å. The polaron is bound by 647 meV, and its mass is 130. By direction and band, the masses run from about 5.9 to 24 or more, so one mass stands for them only roughly. The polaron's binding and mass are unsure, since so strongly coupled a carrier may well trap itself and hop, which a large polaron's model doesn't describe. None of these numbers for the holes counts as a value, since their band is so far from a parabola that the fitted conductivity mass may be far too light, and since in r²SCAN+rVV10 another valley at Γ, or a flat stretch of the band, lies within 0.05 eV of their edge, and the model leaves that out."]}, "run_times": {"this_property": ["r²SCAN+rVV10 finite-difference Γ-point phonons with their ground state (22 atoms, 48 k-points): 3.2 min on 16 vCPUs (Intel Xeon).", "r²SCAN DFPT permittivity and Born charges with their ground state (22 atoms, 48 k-points, further k-points of its own for the field's response): 24 s on 16 vCPUs (Intel Xeon).", "r²SCAN+rVV10 single point with band energies, 2 runs (22 atoms, 36 k-points): 32 s (bands at 392 k-points) and 34 s (bands at 197 k-points) on 16 vCPUs (Intel Xeon).", "r²SCAN+rVV10 single point with band energies, 4 runs (22 atoms, 36 k-points): from 11 s (bands at 1 k-point) to 26 s (bands at 5 k-points) on 4 vCPUs (Intel Xeon), summing to 82 s.", "Together these used 81 vCPU-minutes."]}}